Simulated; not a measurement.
{"formula": "Rb2CrF6", "space_group": "Fm-3m", "property": "band gap", "method": {"name": "HSE06, without phonons or spin–orbit coupling", "program": "dft", "known_error": "In our tests on 44 magnetic insulators of 3d metals, HSE06 missed the measured gap, mostly an edge of absorption, by 0.7 eV on average, and was usually too wide."}, "notes": ["The least direct gap is taken within one spin.", "Excitations within a partly filled d shell can absorb light far below this gap.", "The remaining notes are on the crystal's structure and ground state.", "A real form can lie above another if it is made at high pressure or temperature. DFT can also misrank two forms, as r²SCAN puts rutile above anatase, and hcp Co above bcc.", "r²SCAN+U can choose the wrong magnetic order, or give one to a crystal that really has none."], "caution": "The crystal's structure or ground state is in some doubt; see the notes after the results.", "values": {"band_gap_eV": 3.35, "gap_type": "indirect", "valence_top_at": "X", "conduction_bottom_at": "L", "least_direct_gap_eV": 3.38, "least_direct_gap_at": "X", "sizes_of_the_largest_moments_within_atomic_spheres_μB": {"Cr": 1.63}}, "structure": {"cell": {"a": 8.49}, "sites": [["Rb", "8c", 0.25, 0.25, 0.25], ["Cr", "4a", 0, 0, 0], ["F", "24e", 0.2153, 0, 0]], "relaxed_in": "r²SCAN+U (U = 1 eV on Cr)", "starting_structure": "a calculated one from the Materials Project"}, "ground_state": {"method": "r²SCAN+U", "program": "dft", "energy_above_hull_meV_per_atom": 8, "band_gap_eV": 1.25, "magnetic_order": "ferromagnetic", "kind_of_order_is_decided_in_this_method": false}, "notes_on_the_results": {"notes": ["Both edges belong to the majority spin.", "The remaining notes are on the crystal's structure and ground state.", "The crystal lies 8 meV per atom above another structure of this formula, one from OQMD in space group P-3m1.", "The magnetic order is undecided, since the lowest states are too close to rank with confidence."]}, "run_times": {"this_property": ["HSE06 single point (9 atoms, 4×4×4 k-mesh, spin-polarised): 19 s on 16 vCPUs (AMD EPYC)."]}}